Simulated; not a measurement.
{"material": "amorphous Zr₀.₉Si₀.₁O₁.₂₂N₀.₅₂ on monolayer MoS₂", "family": "amorphous insulators on monolayer channels", "design": {"channel": "MoS2", "host": "Zr", "guest": "Si", "share": 0.1, "nitrogen": 0.3}, "what": "band alignment of amorphous Zr₀.₉Si₀.₁O₁.₂₂N₀.₅₂ and monolayer MoS₂, as the mean of 16 stacks", "method": "A stack is periodic, with one perfect trigonal prismatic sheet of 12 formula units between the two faces of a film of the insulator. The film was melted and quenched alone by the learned potential PET-MAD, with every mass set to 25 u, and four hydrogens on each face, which extra anions balance (two H₂O in an oxide). Restraints kept it within 21 Å, the anions apart, and each hydrogen on an anion near its face. That potential, with D3's dispersion, laid the sheet on the film and set the stack's height. Then r²SCAN+rVV10 relaxed its atoms for up to about eight steps at Γ, and r²SCAN at one other k-point lined up the sheet and the film's middle by the potentials at their atoms. The insulator's edges are medians over 6 cells of the glass alone, which PET-MAD quenched and r²SCAN relaxed. They are from PBE0 with 1/ε∞ of exact exchange, in one snapshot of PET-MAD's zero-point and 300 K vibrations. The sheet is cut from the 2H crystal, as r²SCAN+rVV10 relaxes that. Its edges are the free sheet's in HSE06, each moved as spin–orbit coupling moves r²SCAN's. The code is our DFT code, but for the crystal, the spin–orbit shifts and the glass's ε∞, which are VASP's. The optical permittivity is from r²SCAN in VASP.", "check_against_measurements": {"summary": "This method failed its check, against 20 barriers for holes by photoemission on MoS₂ and WS₂ of one or more layers. A change of insulator was 1.31 eV off (root mean square), where 0.5 was allowed and predicting no change gives 1.28. The values were 1.0 eV off, and the worst, one each of TiO₂ and ZnO, 2.5 eV. Three changes of channel on silica were 0.95 eV off, against 0.57. Six conduction edges by internal photoemission were from 0.4 eV too low to 1.4 eV too high. These figures are from before hydrogen was tethered to the anions in the melt. The channel's gap, which the barrier for electrons subtracts, is unchecked, as are the density, the permittivity and the bonds.", "properties": {}}, "caveats": ["The barriers rest on the dipoles of the film's faces, which the potential and the assumed amount of hydrogen set, and the standard errors leave that out. The potential feels no long-range field, and nothing keeps a film unpolarised. So a stack's barriers are for the film's middle, between faces whose own can differ by 2 eV. An insulator that is grown on a sheet may meet it quite differently, and its screening of the sheet's gap isn't included.", "A stack has a gap if r²SCAN gives it over 0.3 eV at its one k-point. The others are averaged in, and the mean is unsound if they are the majority.", "By our own rule, a cell is partly crystallised if its cations' strongest Bragg peak is over half a perfect crystal's. Glassy ones have 0.15 to 0.4 of it, and some lie between.", "The hybrid's gaps of these glasses can miss those of real films by about 2 eV either way. Silica's is 9.9 eV against a measured 8.9 (Afanas'ev and Stesmans, 2000).", "The quick quench leaves defects in some films, such as molecules of water, or silicon with under four anions."], "against_photoemission": "This very pair wasn't compared. In the check's ZrO₂ on monolayer MoS₂, the barrier for holes is 1.51 eV below one group's measured value. In the check's ZrO₂ on multilayer MoS₂, the barrier for holes is 0.23 eV above one group's measured value. Those two groups' measurements conflict by about 1.7 eV, once the calculated change with thickness is allowed for. Nitrogen moves the valence edge, and this design may miss by another amount.", "percent_of_stacks_with_a_gap": 100.0, "channel_gap_ev": 2.088, "values": {"electron_barrier_ev": 1.735, "hole_barrier_ev": 0.237, "insulator_gap_ev": 4.06, "density_g_cm3": 5.112, "optical_permittivity": 5.247}, "standard_errors_of_sampling": {"electron_barrier_ev": 0.1, "hole_barrier_ev": 0.122, "insulator_gap_ev": 0.101, "density_g_cm3": 0.041, "optical_permittivity": 0.065}, "standard_deviation_between_stacks_ev": 0.355, "with_the_glass_edges_from": {"r2scan": {"electron_barrier_ev": 1.419, "hole_barrier_ev": -0.269}, "hse06": {"electron_barrier_ev": 1.716, "hole_barrier_ev": 0.262}, "dielectric_dependent_pbe0_at_rest": {"electron_barrier_ev": 1.899, "hole_barrier_ev": 0.384}}, "partly_crystallised_but_counted_with_the_rest": {"stacks": "0 of 16", "cells_of_the_glass": "0 of 6"}, "estimate_for_four_sheets": {"how": "No such stack was calculated. Four free sheets' edges are placed by the potentials at their outermost sheet's atoms, in the monolayer's line-up. They are from a 6×6 k-mesh, which can widen the gap by about 0.1 eV.", "electron_barrier_ev": 1.743, "hole_barrier_ev": 0.777, "channel_gap_ev": 1.541}, "definitions": "The barrier for holes is the channel's valence edge less the insulator's, and that for electrons is the insulator's conduction edge less the channel's. By our own rule, the glass's valence edge passes over one filled level for every 20 anions, which in oxides usually puts it 0.2 to 0.7 eV under the highest, and with nitrogen can put it further. Its conduction edge passes over up to as many empty levels that are spread over fewer than ten atoms.", "run_times": ["r²SCAN and HSE06 on the channel in our DFT code, 2 runs (3 to 12 atoms): 8 to 30 s each on 16 vCPUs (AMD EPYC, Intel Xeon).", "melt, quench and vibrations of the glass with PET-MAD, 6 runs (104 atoms): 946 to 2,155 s each on 4 vCPUs (AMD EPYC, Intel Xeon).", "r²SCAN relaxation of the glass in our DFT code, 6 runs (104 atoms): 159 to 1,494 s each on 16 vCPUs (AMD EPYC, Intel Xeon).", "levels of the glass in our DFT code, once with HSE06 and twice with dielectric-dependent PBE0, 6 runs (104 atoms): 212 to 431 s each on 16 vCPUs (AMD EPYC).", "melt and quench of the film with PET-MAD, 16 runs (121 atoms): 1,319 to 2,194 s each on 4 vCPUs (AMD EPYC, Intel Xeon).", "relaxation of the sheet on the film with PET-MAD and D3, 16 runs (157 atoms): 412 to 979 s each on 4 vCPUs (AMD EPYC).", "r²SCAN+rVV10 relaxation of the stack in our DFT code, 16 runs (157 atoms): 68 to 267 s each on 16 vCPUs (AMD EPYC, Intel Xeon)."]}